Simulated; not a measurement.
{"material": "amorphous Sc₀.₆Y₀.₄O₁.₅ on GaN", "family": "amorphous insulators on GaN and silicon carbide", "design": {"channel": "GaN", "host": "Sc", "guest": "Y", "share": 0.4, "nitrogen": 0}, "what": "one periodic stack of partly crystallised Sc₀.₆Y₀.₄O₁.₅ and GaN(0001), with two interfaces", "formula": "Ga120Sc25Y17H18N120O72", "method": "Quenched from the melt with the learned potential PET-MAD, and partly relaxed in r²SCAN with the channel's inner planes held. The barriers use this stack's line-up, HSE06 edges for the channel, and dielectric-dependent PBE0 edges for the vibrating glass. The channel is two mirrored halves, whose backs are capped with hydrogen and face each other across a gap.", "check_against_measurements": {"summary": "Barriers for holes were compared with 18 photoemission values from three groups, mostly of simple oxides on GaN. A change of insulator within one group's values was 0.63 eV off, against 1.03 eV for predicting no change, but among the metal oxides alone it was hardly better than predicting no change. Barriers for electrons failed the same check (1.6 eV off, no better than no change), and oxynitrides, the interface's own dipole and the other properties are unchecked.", "properties": {"barrier for holes": {"bar": "missed, with an error in a change of 0.63 eV, where 0.5 was allowed and predicting no change gives 1.03", "least_change_taken_as_resolved": "0.65 eV"}}, "failed": {"barrier for electrons": "an error in a change of 1.63 eV, against a bar of 0.50 and 1.60 for predicting no change"}}, "known_limit": "Against 12 measured cases on GaN and SiC, ten of this method's conduction edges were within about 0.8 eV, as often high as low. MgO's was about 3 eV too low, and that of an oxide of Al and Ti 1.5 eV too high. So a change in the barrier for electrons between insulators was no better than predicting none.", "caveats": ["By our own rule, a cell is partly crystallised if its cations' strongest Bragg peak is over half a perfect crystal's. Glassy ones have 0.15 to 0.4 of it, and some lie between.", "The hybrid's gaps of these glasses can miss those of real films by about 2 eV either way. Silica's is 9.9 eV against a measured 8.9 (Afanas'ev and Stesmans, 2000), and MgO's barriers on GaN are 2.3 eV for holes and 0.1 for electrons, against a measured 1.2 and 2.8 (Supardan and colleagues, 2019)."], "quench_ps": 13.8, "partly_crystallised": true, "strongest_bragg_peak_of_the_cations": 0.609, "barriers_ev": {"electrons": 1.363, "holes": 1.291}, "r2scan_gap_at_one_k_point_ev": 2.099, "largest_force_left_ev_angstrom": 0.21, "structure_from_learned_potential": {"lattice_angstrom": [[9.567, 5.524, 0.0], [-9.567, 5.524, 0.0], [0.0, 0.0, 47.998]], "sites_fractional": [["Ga", 0.9958, 0.4966, 0.586], ["Ga", 0.1649, 0.8367, 0.5858], ["Ga", 0.9981, 0.0005, 0.5846], ["Ga", 0.1635, 0.332, 0.5861], ["Ga", 0.3317, 0.6658, 0.5773], ["Ga", 0.3319, 0.1696, 0.5853], ["Ga", 0.5028, 0.5024, 0.5858], ["Ga", 0.6664, 0.8312, 0.5814], ["Ga", 0.4951, 0.0028, 0.5837], ["Ga", 0.6641, 0.3327, 0.5851], ["Ga", 0.8337, 0.6633, 0.5857], ["Ga", 0.831, 0.1664, 0.5837], ["N", 0.1634, 0.6667, 0.5723], ["N", 0.3288, 0.0014, 0.571], ["N", 0.1653, 0.1676, 0.5715], ["N", 0.3313, 0.4981, 0.5714], ["N", 0.4975, 0.8347, 0.5704], ["N", 0.4986, 0.3337, 0.5715], ["N", 0.6682, 0.6645, 0.5706], ["N", 0.8332, 0.0016, 0.5704], ["N", 0.6648, 0.1661, 0.5707], ["N", 0.8318, 0.4979, 0.5713], ["N", 0.9977, 0.8331, 0.5714], ["N", 0.9994, 0.3337, 0.5715], ["Ga", 0.164, 0.6667, 0.5302], ["Ga", 0.3322, 0.0005, 0.5306], ["Ga", 0.1666, 0.1665, 0.5309], ["Ga", 0.3332, 0.4974, 0.5301], ["Ga", 0.5011, 0.8353, 0.5293], ["Ga", 0.5, 0.333, 0.5309], ["Ga", 0.6673, 0.6653, 0.5304], ["Ga", 0.8346, 0.0012, 0.5301], ["Ga", 0.6669, 0.1672, 0.5304], ["Ga", 0.8327, 0.4997, 0.5309], ["Ga", 0.9991, 0.8332, 0.5309], ["Ga", 0.0003, 0.3336, 0.5309], ["N", 0.0, 0.5, 0.5171], ["N", 0.1667, 0.8333, 0.5171], ["N", 0.0, 0.0, 0.5171], ["N", 0.1667, 0.3333, 0.5171], ["N", 0.3333, 0.6667, 0.5171], ["N", 0.3333, 0.1667, 0.5171], ["N", 0.5, 0.5, 0.5171], ["N", 0.6667, 0.8333, 0.5171], ["N", 0.5, 0.0, 0.5171], ["N", 0.6667, 0.3333, 0.5171], ["N", 0.8333, 0.6667, 0.5171], ["N", 0.8333, 0.1667, 0.5171], ["Ga", 0.0, 0.5, 0.4763], ["Ga", 0.1667, 0.8333, 0.4763], ["Ga", 0.0, 0.0, 0.4763], ["Ga", 0.1667, 0.3333, 0.4763], ["Ga", 0.3333, 0.6667, 0.4763], ["Ga", 0.3333, 0.1667, 0.4763], ["Ga", 0.5, 0.5, 0.4763], ["Ga", 0.6667, 0.8333, 0.4763], ["Ga", 0.5, 0.0, 0.4763], ["Ga", 0.6667, 0.3333, 0.4763], ["Ga", 0.8333, 0.6667, 0.4763], ["Ga", 0.8333, 0.1667, 0.4763], ["N", 0.1667, 0.6667, 0.463], ["N", 0.3333, 1.0, 0.463], ["N", 0.1667, 0.1667, 0.463], ["N", 0.3333, 0.5, 0.463], ["N", 0.5, 0.8333, 0.463], ["N", 0.5, 0.3333, 0.463], ["N", 0.6667, 0.6667, 0.463], ["N", 0.8333, 1.0, 0.463], ["N", 0.6667, 0.1667, 0.463], ["N", 0.8333, 0.5, 0.463], ["N", 0.0, 0.8333, 0.463], ["N", 1.0, 0.3333, 0.463], ["Ga", 0.1667, 0.6667, 0.4222], ["Ga", 0.3333, 1.0, 0.4222], ["Ga", 0.1667, 0.1667, 0.4222], ["Ga", 0.3333, 0.5, 0.4222], ["Ga", 0.5, 0.8333, 0.4222], ["Ga", 0.5, 0.3333, 0.4222], ["Ga", 0.6667, 0.6667, 0.4222], ["Ga", 0.8333, 1.0, 0.4222], ["Ga", 0.6667, 0.1667, 0.4222], ["Ga", 0.8333, 0.5, 0.4222], ["Ga", 0.0, 0.8333, 0.4222], ["Ga", 1.0, 0.3333, 0.4222], ["N", 0.0, 0.5, 0.4089], ["N", 0.1667, 0.8333, 0.4089], ["N", 0.0, 0.0, 0.4089], ["N", 0.1667, 0.3333, 0.4089], ["N", 0.3333, 0.6667, 0.4089], ["N", 0.3333, 0.1667, 0.4089], ["N", 0.5, 0.5, 0.4089], ["N", 0.6667, 0.8333, 0.4089], ["N", 0.5, 0.0, 0.4089], ["N", 0.6667, 0.3333, 0.4089], ["N", 0.8333, 0.6667, 0.4089], ["N", 0.8333, 0.1667, 0.4089], ["Ga", 0.0, 0.5, 0.3681], ["Ga", 0.1667, 0.8333, 0.3681], ["Ga", 0.0, 0.0, 0.3681], ["Ga", 0.1667, 0.3333, 0.3681], ["Ga", 0.3333, 0.6667, 0.3681], ["Ga", 0.3333, 0.1667, 0.3681], ["Ga", 0.5, 0.5, 0.3681], ["Ga", 0.6667, 0.8333, 0.3681], ["Ga", 0.5, 0.0, 0.3681], ["Ga", 0.6667, 0.3333, 0.3681], ["Ga", 0.8333, 0.6667, 0.3681], ["Ga", 0.8333, 0.1667, 0.3681], ["N", 0.1667, 0.6667, 0.3548], ["N", 0.3333, 1.0, 0.3548], ["N", 0.1667, 0.1667, 0.3548], ["N", 0.3333, 0.5, 0.3548], ["N", 0.5, 0.8333, 0.3548], ["N", 0.5, 0.3333, 0.3548], ["N", 0.6667, 0.6667, 0.3548], ["N", 0.8333, 1.0, 0.3548], ["N", 0.6667, 0.1667, 0.3548], ["N", 0.8333, 0.5, 0.3548], ["N", 0.0, 0.8333, 0.3548], ["N", 1.0, 0.3333, 0.3548], ["H", 0.3333, 1.0, 0.3335], ["H", 0.1667, 0.1667, 0.3335], ["H", 0.3333, 0.5, 0.3335], ["H", 0.5, 0.8333, 0.3335], ["H", 0.6667, 0.6667, 0.3335], ["H", 0.6667, 0.1667, 0.3335], ["H", 0.8333, 0.5, 0.3335], ["H", 0.0, 0.8333, 0.3335], ["H", 1.0, 0.3333, 0.3335], ["Ga", 0.0014, 0.5012, 0.9994], ["Ga", 0.1711, 0.8374, 0.9995], ["Ga", 0.0042, 0.0017, 0.9988], ["Ga", 0.1678, 0.3352, 0.9997], ["Ga", 0.3379, 0.6698, 0.9987], ["Ga", 0.337, 0.1731, 0.0007], ["Ga", 0.5034, 0.5028, 0.9994], ["Ga", 0.6698, 0.8327, 0.0004], ["Ga", 0.5011, 0.0023, 0.0011], ["Ga", 0.6703, 0.3357, 0.9987], ["Ga", 0.8408, 0.6697, 0.9997], ["Ga", 0.8362, 0.1693, 0.9999], ["N", 0.1703, 0.6697, 0.0126], ["N", 0.3353, 0.0041, 0.0134], ["N", 0.1684, 0.1698, 0.0133], ["N", 0.3357, 0.502, 0.0127], ["N", 0.5029, 0.8348, 0.0133], ["N", 0.5036, 0.3378, 0.0135], ["N", 0.671, 0.6672, 0.0131], ["N", 0.837, 0.0013, 0.0128], ["N", 0.669, 0.1686, 0.0134], ["N", 0.8366, 0.5022, 0.0131], ["N", 0.0053, 0.8367, 0.0134], ["N", 0.0021, 0.3352, 0.0132], ["Ga", 0.1672, 0.6671, 0.0535], ["Ga", 0.3333, 0.0003, 0.0542], ["Ga", 0.1665, 0.1669, 0.0539], ["Ga", 0.3339, 0.5003, 0.0536], ["Ga", 0.5002, 0.8331, 0.054], ["Ga", 0.5008, 0.3342, 0.0539], ["Ga", 0.6673, 0.6664, 0.0539], ["Ga", 0.8343, 0.0003, 0.0537], ["Ga", 0.6672, 0.1674, 0.0539], ["Ga", 0.8337, 0.5001, 0.0537], ["Ga", 0.0007, 0.8339, 0.0539], ["Ga", 0.0003, 0.3336, 0.0539], ["N", 0.0, 0.5, 0.0674], ["N", 0.1667, 0.8333, 0.0674], ["N", 0.0, 0.0, 0.0674], ["N", 0.1667, 0.3333, 0.0674], ["N", 0.3333, 0.6667, 0.0674], ["N", 0.3333, 0.1667, 0.0674], ["N", 0.5, 0.5, 0.0674], ["N", 0.6667, 0.8333, 0.0674], ["N", 0.5, 0.0, 0.0674], ["N", 0.6667, 0.3333, 0.0674], ["N", 0.8333, 0.6667, 0.0674], ["N", 0.8333, 0.1667, 0.0674], ["Ga", 0.0, 0.5, 0.1082], ["Ga", 0.1667, 0.8333, 0.1082], ["Ga", 0.0, 0.0, 0.1082], ["Ga", 0.1667, 0.3333, 0.1082], ["Ga", 0.3333, 0.6667, 0.1082], ["Ga", 0.3333, 0.1667, 0.1082], ["Ga", 0.5, 0.5, 0.1082], ["Ga", 0.6667, 0.8333, 0.1082], ["Ga", 0.5, 0.0, 0.1082], ["Ga", 0.6667, 0.3333, 0.1082], ["Ga", 0.8333, 0.6667, 0.1082], ["Ga", 0.8333, 0.1667, 0.1082], ["N", 0.1667, 0.6667, 0.1216], ["N", 0.3333, 1.0, 0.1216], ["N", 0.1667, 0.1667, 0.1216], ["N", 0.3333, 0.5, 0.1216], ["N", 0.5, 0.8333, 0.1216], ["N", 0.5, 0.3333, 0.1216], ["N", 0.6667, 0.6667, 0.1216], ["N", 0.8333, 1.0, 0.1216], ["N", 0.6667, 0.1667, 0.1216], ["N", 0.8333, 0.5, 0.1216], ["N", 0.0, 0.8333, 0.1216], ["N", 1.0, 0.3333, 0.1216], ["Ga", 0.1667, 0.6667, 0.1623], ["Ga", 0.3333, 1.0, 0.1623], ["Ga", 0.1667, 0.1667, 0.1623], ["Ga", 0.3333, 0.5, 0.1623], ["Ga", 0.5, 0.8333, 0.1623], ["Ga", 0.5, 0.3333, 0.1623], ["Ga", 0.6667, 0.6667, 0.1623], ["Ga", 0.8333, 1.0, 0.1623], ["Ga", 0.6667, 0.1667, 0.1623], ["Ga", 0.8333, 0.5, 0.1623], ["Ga", 0.0, 0.8333, 0.1623], ["Ga", 1.0, 0.3333, 0.1623], ["N", 0.0, 0.5, 0.1757], ["N", 0.1667, 0.8333, 0.1757], ["N", 0.0, 0.0, 0.1757], ["N", 0.1667, 0.3333, 0.1757], ["N", 0.3333, 0.6667, 0.1757], ["N", 0.3333, 0.1667, 0.1757], ["N", 0.5, 0.5, 0.1757], ["N", 0.6667, 0.8333, 0.1757], ["N", 0.5, 0.0, 0.1757], ["N", 0.6667, 0.3333, 0.1757], ["N", 0.8333, 0.6667, 0.1757], ["N", 0.8333, 0.1667, 0.1757], ["Ga", 0.0, 0.5, 0.2164], ["Ga", 0.1667, 0.8333, 0.2164], ["Ga", 0.0, 0.0, 0.2164], ["Ga", 0.1667, 0.3333, 0.2164], ["Ga", 0.3333, 0.6667, 0.2164], ["Ga", 0.3333, 0.1667, 0.2164], ["Ga", 0.5, 0.5, 0.2164], ["Ga", 0.6667, 0.8333, 0.2164], ["Ga", 0.5, 0.0, 0.2164], ["Ga", 0.6667, 0.3333, 0.2164], ["Ga", 0.8333, 0.6667, 0.2164], ["Ga", 0.8333, 0.1667, 0.2164], ["N", 0.1667, 0.6667, 0.2298], ["N", 0.3333, 1.0, 0.2298], ["N", 0.1667, 0.1667, 0.2298], ["N", 0.3333, 0.5, 0.2298], ["N", 0.5, 0.8333, 0.2298], ["N", 0.5, 0.3333, 0.2298], ["N", 0.6667, 0.6667, 0.2298], ["N", 0.8333, 1.0, 0.2298], ["N", 0.6667, 0.1667, 0.2298], ["N", 0.8333, 0.5, 0.2298], ["N", 0.0, 0.8333, 0.2298], ["N", 1.0, 0.3333, 0.2298], ["H", 0.3333, 1.0, 0.251], ["H", 0.1667, 0.1667, 0.251], ["H", 0.3333, 0.5, 0.251], ["H", 0.5, 0.8333, 0.251], ["H", 0.6667, 0.6667, 0.251], ["H", 0.6667, 0.1667, 0.251], ["H", 0.8333, 0.5, 0.251], ["H", 0.0, 0.8333, 0.251], ["H", 1.0, 0.3333, 0.251], ["O", 0.1576, 0.3209, 0.6244], ["O", 0.1339, 0.6465, 0.6952], ["O", 0.121, 0.1585, 0.7298], ["O", 0.4883, 0.0081, 0.6216], ["O", 0.0473, 0.7052, 0.9135], ["O", 0.838, 0.3637, 0.8998], ["Y", 0.3482, 0.3673, 0.6503], ["Sc", 0.6602, 0.9942, 0.947], ["O", 0.6582, 0.1601, 0.6683], ["Sc", 0.1634, 0.0022, 0.6471], ["O", 0.0376, 0.8918, 0.7945], ["O", 0.8583, 0.6988, 0.9615], ["Sc", 0.7009, 0.685, 0.9405], ["O", 0.8222, 0.5794, 0.7841], ["O", 0.1654, 0.3309, 0.9603], ["O", 0.0203, 0.867, 0.7367], ["O", 0.6994, 0.7457, 0.7922], ["Sc", 0.5293, 0.355, 0.9382], ["O", 0.4852, 0.0361, 0.7231], ["Y", 0.7505, 0.1301, 0.8096], ["Y", 0.851, 0.9948, 0.8866], ["O", 0.9712, 0.3033, 0.6792], ["O", 0.9949, 0.0056, 0.6234], ["Sc", 0.3526, 0.0308, 0.9417], ["Y", 0.3473, 0.193, 0.8822], ["Sc", 0.6658, 0.5006, 0.6823], ["O", 0.3301, 0.6575, 0.9602], ["Y", 0.3388, 0.8602, 0.6942], ["O", 0.8301, 0.1673, 0.623], ["O", 0.6566, 0.5209, 0.9144], ["Sc", 0.791, 0.3843, 0.7683], ["O", 0.5069, 0.5138, 0.9599], ["O", 0.6861, 0.2857, 0.806], ["O", 0.2637, 0.1525, 0.8392], ["O", 0.186, 0.8452, 0.96], ["O", 0.3781, 0.7471, 0.73], ["O", 0.5278, 0.8577, 0.6828], ["O", 0.6505, 0.6701, 0.678], ["O", 0.321, 0.0112, 0.6696], ["Y", 0.019, 0.6663, 0.6519], ["Y", 0.8478, 0.7482, 0.8207], ["Sc", 0.1789, 0.6103, 0.7372], ["O", 0.6394, 0.4774, 0.7215], ["O", 0.1763, 0.5102, 0.9173], ["O", 0.5883, 0.9643, 0.779], ["Y", 0.9688, 0.3268, 0.9305], ["O", 0.0888, 0.3963, 0.7325], ["Sc", 0.1581, 0.6537, 0.9404], ["O", 0.9611, 0.5463, 0.7422], ["O", 0.8274, 0.1628, 0.9614], ["O", 0.0302, 0.0062, 0.9609], ["O", 0.4945, 0.5063, 0.6229], ["O", 0.5345, 0.4449, 0.8085], ["Sc", 0.4905, 0.1646, 0.6478], ["Sc", 0.4079, 0.9196, 0.7599], ["O", 0.7485, 0.2848, 0.7255], ["Y", 0.4002, 0.2249, 0.8012], ["Sc", 0.5073, 0.68, 0.704], ["O", 0.4863, 0.1633, 0.9122], ["Sc", 0.9993, 0.2057, 0.7608], ["O", 0.563, 0.3173, 0.7625], ["Y", 0.8493, 0.5669, 0.8949], ["O", 0.4925, 0.9935, 0.9621], ["O", 0.2009, 0.7569, 0.7649], ["O", 0.4984, 0.314, 0.6756], ["O", 0.848, 0.6624, 0.624], ["Sc", 0.9346, 0.4341, 0.7065], ["O", 0.6597, 0.3382, 0.9615], ["Y", 0.621, 0.553, 0.7664], ["O", 0.136, 0.1625, 0.6726], ["Y", 0.6345, 0.9734, 0.644], ["O", 0.8882, 0.0541, 0.7903], ["O", 0.908, 0.923, 0.8484], ["O", 0.8451, 0.8153, 0.9116], ["Y", 0.7003, 0.0768, 0.707], ["O", 0.8408, 0.4812, 0.6747], ["O", 0.9025, 0.2958, 0.779], ["Sc", 0.3186, 0.49, 0.9385], ["O", 0.6643, 0.8334, 0.6189], ["O", 0.3386, 0.3318, 0.9146], ["O", 0.665, 0.8284, 0.9613], ["O", 0.0142, 0.1676, 0.9092], ["O", 0.816, 0.5835, 0.8501], ["Sc", 0.991, 0.1693, 0.6468], ["O", 0.6187, 0.7243, 0.7386], ["Sc", 0.158, 0.1684, 0.9362], ["Y", 0.6655, 0.1795, 0.884], ["O", 0.5496, 0.2623, 0.8579], ["O", 0.7764, 0.1144, 0.8533], ["O", 0.3298, 0.1727, 0.6245], ["O", 0.1961, 0.0259, 0.9143], ["O", 0.6605, 0.3148, 0.6232], ["Sc", 0.1525, 0.0334, 0.7609], ["O", 0.8387, 0.04, 0.7343], ["O", 0.8265, 0.0004, 0.6716], ["O", 0.0068, 0.4988, 0.9611], ["O", 0.1564, 0.8394, 0.6239], ["O", 0.6777, 0.0098, 0.9069], ["Sc", 0.1544, 0.3194, 0.7025], ["O", 0.998, 0.8483, 0.6706], ["O", 0.9841, 0.49, 0.6242], ["O", 0.3347, 0.0523, 0.7695], ["O", 0.3391, 0.4789, 0.6913], ["Sc", 0.5512, 0.2628, 0.7243], ["Y", 0.8019, 0.8032, 0.6461], ["Sc", 0.7141, 0.8888, 0.7664], ["O", 0.3437, 0.1824, 0.9617], ["Sc", 0.0197, 0.8486, 0.9351], ["O", 0.1862, 0.201, 0.7842], ["Y", 0.9687, 0.9767, 0.7047], ["Sc", 0.8199, 0.328, 0.6453], ["Y", 0.0604, 0.0752, 0.821], ["Sc", 0.6663, 0.414, 0.8319], ["Sc", 0.005, 0.7238, 0.764]]}, "structure_after_r2scan": {"lattice_angstrom": [[9.567, 5.524, 0.0], [-9.567, 5.524, 0.0], [0.0, 0.0, 47.998]], "sites_fractional": [["Ga", 0.998, 0.497, 0.5862], ["Ga", 0.1671, 0.8371, 0.5863], ["Ga", 0.0002, 0.0002, 0.5851], ["Ga", 0.1667, 0.3327, 0.5864], ["Ga", 0.3337, 0.6667, 0.5777], ["Ga", 0.3347, 0.1705, 0.5861], ["Ga", 0.5057, 0.5041, 0.5863], ["Ga", 0.6687, 0.8316, 0.5823], ["Ga", 0.4976, 0.0037, 0.5849], ["Ga", 0.6661, 0.3332, 0.5858], ["Ga", 0.837, 0.6641, 0.5856], ["Ga", 0.8339, 0.1672, 0.5841], ["N", 0.1652, 0.6675, 0.5724], ["N", 0.3316, 0.0023, 0.5717], ["N", 0.1679, 0.1678, 0.5719], ["N", 0.334, 0.4992, 0.5717], ["N", 0.5001, 0.836, 0.571], ["N", 0.5009, 0.3347, 0.572], ["N", 0.6709, 0.6657, 0.5709], ["N", 0.8352, 0.0019, 0.5708], ["N", 0.667, 0.1669, 0.5713], ["N", 0.8336, 0.4974, 0.5716], ["N", 0.0008, 0.8338, 0.5716], ["N", 0.0023, 0.3343, 0.5718], ["Ga", 0.164, 0.6668, 0.5304], ["Ga", 0.3327, 0.0007, 0.531], ["Ga", 0.167, 0.1666, 0.5312], ["Ga", 0.3334, 0.4975, 0.5303], ["Ga", 0.5015, 0.8357, 0.5297], ["Ga", 0.5002, 0.3331, 0.5313], ["Ga", 0.6676, 0.6656, 0.5306], ["Ga", 0.8347, 0.0011, 0.5304], ["Ga", 0.667, 0.1674, 0.5308], ["Ga", 0.8327, 0.4994, 0.531], ["Ga", 0.9996, 0.8334, 0.5311], ["Ga", 0.0006, 0.3336, 0.531], ["N", 0.0, 0.5, 0.5171], ["N", 0.1667, 0.8333, 0.5171], ["N", 0.0, 0.0, 0.5171], ["N", 0.1667, 0.3333, 0.5171], ["N", 0.3333, 0.6667, 0.5171], ["N", 0.3333, 0.1667, 0.5171], ["N", 0.5, 0.5, 0.5171], ["N", 0.6667, 0.8333, 0.5171], ["N", 0.5, 0.0, 0.5171], ["N", 0.6667, 0.3333, 0.5171], ["N", 0.8333, 0.6667, 0.5171], ["N", 0.8333, 0.1667, 0.5171], ["Ga", 0.0, 0.5, 0.4763], ["Ga", 0.1667, 0.8333, 0.4763], ["Ga", 0.0, 0.0, 0.4763], ["Ga", 0.1667, 0.3333, 0.4763], ["Ga", 0.3333, 0.6667, 0.4763], ["Ga", 0.3333, 0.1667, 0.4763], ["Ga", 0.5, 0.5, 0.4763], ["Ga", 0.6667, 0.8333, 0.4763], ["Ga", 0.5, 0.0, 0.4763], ["Ga", 0.6667, 0.3333, 0.4763], ["Ga", 0.8333, 0.6667, 0.4763], ["Ga", 0.8333, 0.1667, 0.4763], ["N", 0.1667, 0.6667, 0.463], ["N", 0.3333, 1.0, 0.463], ["N", 0.1667, 0.1667, 0.463], ["N", 0.3333, 0.5, 0.463], ["N", 0.5, 0.8333, 0.463], ["N", 0.5, 0.3333, 0.463], ["N", 0.6667, 0.6667, 0.463], ["N", 0.8333, 1.0, 0.463], ["N", 0.6667, 0.1667, 0.463], ["N", 0.8333, 0.5, 0.463], ["N", 0.0, 0.8333, 0.463], ["N", 1.0, 0.3333, 0.463], ["Ga", 0.1667, 0.6667, 0.4222], ["Ga", 0.3333, 1.0, 0.4222], ["Ga", 0.1667, 0.1667, 0.4222], ["Ga", 0.3333, 0.5, 0.4222], ["Ga", 0.5, 0.8333, 0.4222], ["Ga", 0.5, 0.3333, 0.4222], ["Ga", 0.6667, 0.6667, 0.4222], ["Ga", 0.8333, 1.0, 0.4222], ["Ga", 0.6667, 0.1667, 0.4222], ["Ga", 0.8333, 0.5, 0.4222], ["Ga", 0.0, 0.8333, 0.4222], ["Ga", 1.0, 0.3333, 0.4222], ["N", 0.0, 0.5, 0.4089], ["N", 0.1667, 0.8333, 0.4089], ["N", 0.0, 0.0, 0.4089], ["N", 0.1667, 0.3333, 0.4089], ["N", 0.3333, 0.6667, 0.4089], ["N", 0.3333, 0.1667, 0.4089], ["N", 0.5, 0.5, 0.4089], ["N", 0.6667, 0.8333, 0.4089], ["N", 0.5, 0.0, 0.4089], ["N", 0.6667, 0.3333, 0.4089], ["N", 0.8333, 0.6667, 0.4089], ["N", 0.8333, 0.1667, 0.4089], ["Ga", 0.0, 0.5, 0.3681], ["Ga", 0.1667, 0.8333, 0.3681], ["Ga", 0.0, 0.0, 0.3681], ["Ga", 0.1667, 0.3333, 0.3681], ["Ga", 0.3333, 0.6667, 0.3681], ["Ga", 0.3333, 0.1667, 0.3681], ["Ga", 0.5, 0.5, 0.3681], ["Ga", 0.6667, 0.8333, 0.3681], ["Ga", 0.5, 0.0, 0.3681], ["Ga", 0.6667, 0.3333, 0.3681], ["Ga", 0.8333, 0.6667, 0.3681], ["Ga", 0.8333, 0.1667, 0.3681], ["N", 0.1667, 0.6667, 0.3548], ["N", 0.3333, 1.0, 0.3548], ["N", 0.1667, 0.1667, 0.3548], ["N", 0.3333, 0.5, 0.3548], ["N", 0.5, 0.8333, 0.3548], ["N", 0.5, 0.3333, 0.3548], ["N", 0.6667, 0.6667, 0.3548], ["N", 0.8333, 1.0, 0.3548], ["N", 0.6667, 0.1667, 0.3548], ["N", 0.8333, 0.5, 0.3548], ["N", 0.0, 0.8333, 0.3548], ["N", 1.0, 0.3333, 0.3548], ["H", 0.3333, 1.0, 0.3335], ["H", 0.1667, 0.1667, 0.3335], ["H", 0.3333, 0.5, 0.3335], ["H", 0.5, 0.8333, 0.3335], ["H", 0.6667, 0.6667, 0.3335], ["H", 0.6667, 0.1667, 0.3335], ["H", 0.8333, 0.5, 0.3335], ["H", 0.0, 0.8333, 0.3335], ["H", 1.0, 0.3333, 0.3335], ["Ga", 0.9974, 0.4977, 0.9996], ["Ga", 0.1671, 0.8339, 0.9993], ["Ga", 0.001, 0.9985, 0.999], ["Ga", 0.1639, 0.3318, 0.9998], ["Ga", 0.3337, 0.6667, 0.9985], ["Ga", 0.3333, 0.1701, 0.0005], ["Ga", 0.499, 0.4997, 0.9993], ["Ga", 0.6662, 0.8303, 0.0004], ["Ga", 0.4974, 0.0003, 0.0008], ["Ga", 0.6659, 0.3333, 0.9988], ["Ga", 0.8366, 0.667, 0.9998], ["Ga", 0.8321, 0.1661, 1.0], ["N", 0.1666, 0.6668, 0.0125], ["N", 0.3316, 0.0013, 0.0132], ["N", 0.1653, 0.1669, 0.0133], ["N", 0.332, 0.4992, 0.0126], ["N", 0.4992, 0.8326, 0.013], ["N", 0.4993, 0.3351, 0.0134], ["N", 0.667, 0.6646, 0.013], ["N", 0.834, 0.9986, 0.0128], ["N", 0.6655, 0.1664, 0.0133], ["N", 0.833, 0.4995, 0.0131], ["N", 0.0022, 0.8337, 0.0133], ["N", 0.9986, 0.3319, 0.0132], ["Ga", 0.1668, 0.6668, 0.0534], ["Ga", 0.3328, 0.0001, 0.054], ["Ga", 0.1664, 0.1667, 0.0538], ["Ga", 0.3333, 0.5, 0.0535], ["Ga", 0.4996, 0.8329, 0.0538], ["Ga", 0.5003, 0.3339, 0.0538], ["Ga", 0.6667, 0.666, 0.0538], ["Ga", 0.8338, 1.0, 0.0536], ["Ga", 0.6667, 0.1671, 0.0538], ["Ga", 0.8332, 0.4999, 0.0537], ["Ga", 0.0005, 0.8335, 0.0538], ["Ga", 0.9999, 0.3332, 0.0539], ["N", 0.0, 0.5, 0.0674], ["N", 0.1667, 0.8333, 0.0674], ["N", 0.0, 0.0, 0.0674], ["N", 0.1667, 0.3333, 0.0674], ["N", 0.3333, 0.6667, 0.0674], ["N", 0.3333, 0.1667, 0.0674], ["N", 0.5, 0.5, 0.0674], ["N", 0.6667, 0.8333, 0.0674], ["N", 0.5, 0.0, 0.0674], ["N", 0.6667, 0.3333, 0.0674], ["N", 0.8333, 0.6667, 0.0674], ["N", 0.8333, 0.1667, 0.0674], ["Ga", 0.0, 0.5, 0.1082], ["Ga", 0.1667, 0.8333, 0.1082], ["Ga", 0.0, 0.0, 0.1082], ["Ga", 0.1667, 0.3333, 0.1082], ["Ga", 0.3333, 0.6667, 0.1082], ["Ga", 0.3333, 0.1667, 0.1082], ["Ga", 0.5, 0.5, 0.1082], ["Ga", 0.6667, 0.8333, 0.1082], ["Ga", 0.5, 0.0, 0.1082], ["Ga", 0.6667, 0.3333, 0.1082], ["Ga", 0.8333, 0.6667, 0.1082], ["Ga", 0.8333, 0.1667, 0.1082], ["N", 0.1667, 0.6667, 0.1216], ["N", 0.3333, 1.0, 0.1216], ["N", 0.1667, 0.1667, 0.1216], ["N", 0.3333, 0.5, 0.1216], ["N", 0.5, 0.8333, 0.1216], ["N", 0.5, 0.3333, 0.1216], ["N", 0.6667, 0.6667, 0.1216], ["N", 0.8333, 1.0, 0.1216], ["N", 0.6667, 0.1667, 0.1216], ["N", 0.8333, 0.5, 0.1216], ["N", 0.0, 0.8333, 0.1216], ["N", 1.0, 0.3333, 0.1216], ["Ga", 0.1667, 0.6667, 0.1623], ["Ga", 0.3333, 1.0, 0.1623], ["Ga", 0.1667, 0.1667, 0.1623], ["Ga", 0.3333, 0.5, 0.1623], ["Ga", 0.5, 0.8333, 0.1623], ["Ga", 0.5, 0.3333, 0.1623], ["Ga", 0.6667, 0.6667, 0.1623], ["Ga", 0.8333, 1.0, 0.1623], ["Ga", 0.6667, 0.1667, 0.1623], ["Ga", 0.8333, 0.5, 0.1623], ["Ga", 0.0, 0.8333, 0.1623], ["Ga", 1.0, 0.3333, 0.1623], ["N", 0.0, 0.5, 0.1757], ["N", 0.1667, 0.8333, 0.1757], ["N", 0.0, 0.0, 0.1757], ["N", 0.1667, 0.3333, 0.1757], ["N", 0.3333, 0.6667, 0.1757], ["N", 0.3333, 0.1667, 0.1757], ["N", 0.5, 0.5, 0.1757], ["N", 0.6667, 0.8333, 0.1757], ["N", 0.5, 0.0, 0.1757], ["N", 0.6667, 0.3333, 0.1757], ["N", 0.8333, 0.6667, 0.1757], ["N", 0.8333, 0.1667, 0.1757], ["Ga", 0.0, 0.5, 0.2164], ["Ga", 0.1667, 0.8333, 0.2164], ["Ga", 0.0, 0.0, 0.2164], ["Ga", 0.1667, 0.3333, 0.2164], ["Ga", 0.3333, 0.6667, 0.2164], ["Ga", 0.3333, 0.1667, 0.2164], ["Ga", 0.5, 0.5, 0.2164], ["Ga", 0.6667, 0.8333, 0.2164], ["Ga", 0.5, 0.0, 0.2164], ["Ga", 0.6667, 0.3333, 0.2164], ["Ga", 0.8333, 0.6667, 0.2164], ["Ga", 0.8333, 0.1667, 0.2164], ["N", 0.1667, 0.6667, 0.2298], ["N", 0.3333, 1.0, 0.2298], ["N", 0.1667, 0.1667, 0.2298], ["N", 0.3333, 0.5, 0.2298], ["N", 0.5, 0.8333, 0.2298], ["N", 0.5, 0.3333, 0.2298], ["N", 0.6667, 0.6667, 0.2298], ["N", 0.8333, 1.0, 0.2298], ["N", 0.6667, 0.1667, 0.2298], ["N", 0.8333, 0.5, 0.2298], ["N", 0.0, 0.8333, 0.2298], ["N", 1.0, 0.3333, 0.2298], ["H", 0.3333, 1.0, 0.251], ["H", 0.1667, 0.1667, 0.251], ["H", 0.3333, 0.5, 0.251], ["H", 0.5, 0.8333, 0.251], ["H", 0.6667, 0.6667, 0.251], ["H", 0.6667, 0.1667, 0.251], ["H", 0.8333, 0.5, 0.251], ["H", 0.0, 0.8333, 0.251], ["H", 1.0, 0.3333, 0.251], ["O", 0.1675, 0.3225, 0.6247], ["O", 0.1452, 0.6536, 0.695], ["O", 0.1044, 0.1474, 0.7297], ["O", 0.4942, 0.0101, 0.623], ["O", 0.0316, 0.6923, 0.9136], ["O", 0.8225, 0.35, 0.9], ["Y", 0.357, 0.3709, 0.6507], ["Sc", 0.6521, 0.9881, 0.9467], ["O", 0.6652, 0.1619, 0.6694], ["Sc", 0.1659, 0.0021, 0.6477], ["O", 0.0219, 0.8842, 0.7951], ["O", 0.849, 0.6932, 0.9616], ["Sc", 0.6907, 0.6773, 0.9406], ["O", 0.8192, 0.5722, 0.7843], ["O", 0.1585, 0.3235, 0.9604], ["O", 0.0047, 0.8576, 0.7377], ["O", 0.6834, 0.7331, 0.7929], ["Sc", 0.5197, 0.347, 0.9375], ["O", 0.4781, 0.0464, 0.7241], ["Y", 0.7314, 0.1274, 0.807], ["Y", 0.8362, 0.9815, 0.8869], ["O", 0.9919, 0.3064, 0.6786], ["O", 0.9988, 0.0034, 0.6239], ["Sc", 0.3431, 0.0244, 0.9409], ["Y", 0.3347, 0.1885, 0.8808], ["Sc", 0.6792, 0.4856, 0.691], ["O", 0.3199, 0.6494, 0.9602], ["Y", 0.3417, 0.8593, 0.6935], ["O", 0.8367, 0.1698, 0.6234], ["O", 0.6474, 0.5145, 0.914], ["Sc", 0.8102, 0.389, 0.7647], ["O", 0.4976, 0.5071, 0.9598], ["O", 0.6547, 0.2731, 0.7946], ["O", 0.237, 0.1627, 0.8389], ["O", 0.1782, 0.8382, 0.9597], ["O", 0.3841, 0.7606, 0.7306], ["O", 0.5296, 0.8525, 0.6824], ["O", 0.6635, 0.6532, 0.6827], ["O", 0.3243, 0.0172, 0.6711], ["Y", 0.023, 0.666, 0.6523], ["Y", 0.8279, 0.7264, 0.8209], ["Sc", 0.1854, 0.6172, 0.7376], ["O", 0.6624, 0.4273, 0.7311], ["O", 0.1651, 0.501, 0.9171], ["O", 0.5744, 0.9545, 0.7784], ["Y", 0.958, 0.3192, 0.9303], ["O", 0.101, 0.4027, 0.7325], ["Sc", 0.1476, 0.6449, 0.9402], ["O", 0.9718, 0.5509, 0.7417], ["O", 0.819, 0.1559, 0.9615], ["O", 0.0256, 0.9997, 0.9612], ["O", 0.5029, 0.512, 0.6236], ["O", 0.5321, 0.4416, 0.8094], ["Sc", 0.4958, 0.1641, 0.6493], ["Sc", 0.3988, 0.9241, 0.7603], ["O", 0.7985, 0.273, 0.7289], ["Y", 0.3612, 0.2383, 0.7987], ["Sc", 0.5074, 0.675, 0.7035], ["O", 0.4751, 0.16, 0.9112], ["Sc", 0.9814, 0.1978, 0.7605], ["O", 0.4192, 0.3301, 0.7545], ["Y", 0.8359, 0.5519, 0.8939], ["O", 0.4865, 0.992, 0.9618], ["O", 0.1993, 0.7602, 0.7659], ["O", 0.4995, 0.3117, 0.6824], ["O", 0.8551, 0.6629, 0.6237], ["Sc", 0.9499, 0.4253, 0.7067], ["O", 0.6501, 0.3359, 0.9618], ["Y", 0.606, 0.539, 0.7667], ["O", 0.144, 0.1618, 0.6728], ["Y", 0.6454, 0.9767, 0.6449], ["O", 0.8607, 0.0422, 0.7896], ["O", 0.8855, 0.9014, 0.849], ["O", 0.8343, 0.8116, 0.9124], ["Y", 0.6898, 0.074, 0.7096], ["O", 0.8474, 0.477, 0.6762], ["O", 0.9103, 0.3028, 0.783], ["Sc", 0.3087, 0.482, 0.9383], ["O", 0.6676, 0.8312, 0.6199], ["O", 0.3271, 0.3243, 0.9143], ["O", 0.6572, 0.8232, 0.9615], ["O", 0.9976, 0.1555, 0.9098], ["O", 0.7992, 0.5563, 0.8489], ["Sc", 0.9997, 0.1696, 0.6469], ["O", 0.6045, 0.7004, 0.7391], ["Sc", 0.1468, 0.16, 0.9358], ["Y", 0.651, 0.167, 0.883], ["O", 0.536, 0.2409, 0.8546], ["O", 0.7606, 0.1114, 0.8509], ["O", 0.3383, 0.1759, 0.6256], ["O", 0.1859, 0.019, 0.9136], ["O", 0.663, 0.3156, 0.6243], ["Sc", 0.1315, 0.0247, 0.761], ["O", 0.8208, 0.0159, 0.7341], ["O", 0.8298, 0.9955, 0.6708], ["O", 0.9994, 0.491, 0.9614], ["O", 0.1637, 0.8404, 0.6246], ["O", 0.6641, 0.9995, 0.9063], ["Sc", 0.1611, 0.3162, 0.7031], ["O", 0.9992, 0.8447, 0.6708], ["O", 0.9883, 0.4902, 0.6246], ["O", 0.3236, 0.0582, 0.7695], ["O", 0.3464, 0.4796, 0.6911], ["Sc", 0.4782, 0.2423, 0.727], ["Y", 0.7953, 0.7871, 0.6473], ["Sc", 0.6975, 0.8743, 0.7667], ["O", 0.336, 0.175, 0.9614], ["Sc", 0.009, 0.8401, 0.9348], ["O", 0.1421, 0.1866, 0.7841], ["Y", 0.9594, 0.9685, 0.7044], ["Sc", 0.8244, 0.329, 0.6454], ["Y", 0.0271, 0.0615, 0.8213], ["Sc", 0.6567, 0.3893, 0.828], ["Sc", 0.9997, 0.7194, 0.7651]]}, "definitions": "The barrier for holes is the channel's valence edge less the insulator's, and that for electrons is the insulator's conduction edge less the channel's. By our own rule, the glass's valence edge passes over one filled level for every 20 anions, which in oxides usually puts it 0.2 to 0.7 eV under the highest, and with nitrogen can put it further. Its conduction edge passes over up to as many empty levels that are spread over fewer than ten atoms.", "run_times": ["r²SCAN and HSE06 on the channel's crystal (4 atoms): 11 s on 16 vCPUs (Intel Xeon).", "melt, quench and vibrations of the glass with PET-MAD, 6 runs (100 atoms): 2,386 to 2,491 s each on 4 vCPUs (AMD EPYC).", "r²SCAN relaxation of the glass in the DFT code, 6 runs (100 atoms): 140 to 402 s each on 16 vCPUs (AMD EPYC, Intel Xeon).", "levels of the glass in the DFT code, once with HSE06 and twice with dielectric-dependent PBE0, 6 runs (100 atoms): 221 to 456 s each on 16 vCPUs (AMD EPYC, Intel Xeon).", "melt and quench of the insulator on the channel with PET-MAD, 10 runs (282 atoms): 940 to 3,531 s each on 16 vCPUs (AMD EPYC, Intel Xeon).", "r²SCAN relaxation of the stack in the DFT code, 10 runs (372 atoms): 369 to 1,076 s each on 16 vCPUs (AMD EPYC, Intel Xeon)."]}